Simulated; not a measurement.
{"formula": "TlInSe2", "space_group": "I4/mcm", "property": "electronic permittivity and Born charges", "method": {"name": "HSE06 perturbation theory, with the ions held, on the structure from r²SCAN+rVV10", "program": "dft", "known_error": "In our tests of HSE06 on 19 crystals without moments, the electronic permittivity was typically 2% from the measured one, and at worst 35% too low."}, "notes": ["Those differ slightly, which adds to the error of any difference between the runs, and can by itself fail a check.", "The structure's stability wasn't tested in HSE06.", "The values leave out spin–orbit coupling.", "The remaining notes are on the crystal's structure and ground state.", "Without spin–orbit coupling, a narrow gap in r²SCAN+rVV10 of a compound of Sb, Te, Hg or Tl can be too wide as well as too narrow.", "With spin–orbit coupling a gap in r²SCAN+rVV10 is usually too narrow, so it needn't be nearer the real one than the gap without."], "caution": "Some of these results are doubtful; see the notes after them.", "structure": {"cell": {"a": 8.06, "c": 6.858}, "sites": [["Tl", "4a", 0, 0, 0.25], ["In", "4b", 0, 0.5, 0.25], ["Se", "8h", 0.1736, 0.6736, 0]], "relaxed_in": "r²SCAN+rVV10", "starting_structure": "a measured one from the Crystallography Open Database"}, "values": {"electronic_permittivity": null, "refractive_index": null, "principal_refractive_indices": null, "birefringence": null, "reflectance_below_the_gap": null, "electronic_polarisability_Å3_per_formula_unit": null, "electronic_permittivity_tensor": null, "born_charges_e": null}, "ground_state": {"method": "r²SCAN+rVV10", "program": "dft", "energy_above_hull_meV_per_atom": 0, "magnetic_order": "none"}, "notes_on_the_results": {"notes": ["The numbers that follow are only as calculated, and are too unsure to count as results. The response to a field didn't converge with the k-points of our usual mesh, and no finer one was run.", "Electronic permittivity ε∞, with the ions held: 7.52 in the plane of a and b and 8.42 along c, with a mean of 7.82. Well below the gap and above the vibrations, the mean gives a refractive index of 2.797, and the birefringence is 0.158, with the higher index for a field along c.", "Born charges in e, as means over directions: Tl +2.33 (principal values +2.06, +2.46 and +2.46), In +2.85 (principal values +2.36, +2.36 and +3.84), Se −2.59 (principal values −2.95, −2.49 and −2.33).", "Where the gap without exact exchange is narrow or closed, as it is here, HSE06's electronic permittivity can be far off."]}, "run_times": {"this_property": ["HSE06 single point (8 atoms, 32 k-points): 14 s on 16 vCPUs (AMD EPYC).", "HSE06 DFPT permittivity and Born charges with their ground state (8 atoms, 32 k-points): 6.9 min on 16 vCPUs (AMD EPYC).", "r²SCAN DFPT permittivity and Born charges with their ground state (8 atoms, 32 k-points): 91 s on 4 vCPUs (AMD EPYC).", "r²SCAN DFPT permittivity and Born charges with their ground state (8 atoms, 5×5×5 k-mesh, 7×7×7 k-mesh for the density and further k-points of its own for the field's response): 3.6 min on 4 vCPUs (Intel Xeon Platinum 8259CL).", "Together these used 2.2 vCPU-hours."]}}